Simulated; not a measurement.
{"film": "amorphous InGaZnO₄ of low density (5.53 g/cm³)", "defect": "an oxygen vacancy", "method": "Plane-wave PAW DFT in VASP 6.6.1, with the potentials In_d, Ga_d_GW, Zn, O and H, at 450 eV, in a periodic amorphous cell of about 72 metal atoms, made self-consistent at the one k-point (¼, ¼, ¼). Each run begins with a rough one in PBEsol, which in a charged cell gives a BRMIX warning, as it starts from neutral atoms. Every run is a single point at a structure that r²SCAN relaxed in our DFT code, in a cell that a learned potential had quenched. A defect's structure is a minimum from a search about one site. It needn't be the lowest there, nor its charge the stable one. The cell has one defect for about 100 O, and a uniform background cancels any charge. Its O are matched to the perfect film's by the least movement, which also names any vacant site, and a distance from the defect is from the nearest of that site and its H. r²SCAN and LAK are meta-GGAs, and HSE06 is a screened hybrid. A hyperfine coupling, as ESR or ENDOR sees it, is between the cell's one unpaired electron and a nucleus, with the atoms at rest, scalar relativity and no spin–orbit coupling. It has an isotropic (Fermi contact) part and a dipolar one, and its principal values include both. The core's polarisation is included for O, and left out for the metals. The nuclear g-factors are 5.586 for ¹H, −0.758 for ¹⁷O, 1.231 for ¹¹⁵In, 1.344 for ⁶⁹Ga and 0.350 for ⁶⁷Zn, from PySCF's table. An atom's spin is that within its own sphere, so the atoms' spins add up to less than one, and H's small sphere holds only about 37% of a neutral H atom's. The spread is the share of the atoms over which the spin lies, by the participation ratio of their spins' sizes. The pattern's standard deviation is that in field of all the ESR lines together, resolved splittings included, from the couplings of all the cell's In, Ga and H, taken as those isotopes, over all directions, at a g of 2 and in a much greater field. It isn't one line's width, and where one nucleus gives most of it, ESR may see separate lines. In, Ga and Zn count as bonded to O within 2.65, 2.35 and 2.5 Å, and to H within 2.45, 2.2 and 2.25, and H to O within 1.3.", "film's_making": "The film is modelled by 8 cubic, periodic and stoichiometric cells of 168 atoms, with no surface and no hydrogen of their own. A learned potential cooled each from a melt, at 10 K/ps from 1,900 to 700 K, in a swollen box that it then released, which left it less dense, with wider voids. r²SCAN relaxed the cells to zero pressure, though a cube keeps a shear stress of about 1 GPa, and aged them: it put a vacancy (neutral, and +2) or a proton at each O, or a hydride beside each metal atom, relaxed, undid that and relaxed again, and kept any form that was over 0.04 eV lower with no O–O or metal–metal bond. A wider search can still find lower ones. A sputtered or ALD film isn't made so, and its structure may differ.", "known_errors": "Such a form is almost never the stable one, and many sites have none. Of about 2,100, 99% lay over the mean of the two neighbouring charges in HSE06, and a neutral H atom by 1.7 to 3.2 eV. In eight small radicals in r²SCAN, each element's largest principal values were on average within 3% of those of PySCF with all electrons. In another, whose spin lies in a p orbital of O, r²SCAN's isotropic part there was 50% too large, and HSE06's 4%. At a Zn with spin in its d shell, the core's term that is left out can exceed the isotropic coupling. In six defects' cells in r²SCAN, four k-points moved the largest isotropic coupling by at most 3%, though in three the gap closed, so a larger cell, which wasn't tried, might not hold the electron so. LAK's and HSE06's values are at r²SCAN's structure, and would differ at their own. No second code has repeated a film.", "lab_check": "Against the largest principal values at ten nuclei, of interstitial Zn in ZnSe, H in CaF₂, muonium in MgO and the radicals ZnH, GaO and InO, HSE06's median miss was 5%, with eight within 30%, which passes our bars of 15% and three quarters. r²SCAN's was 5%, and LAK's 6%. But the only Ga and In among them, in GaO and InO, were 46 and 68% too small in HSE06, 30 and 44% in r²SCAN, and 10 and 12% in LAK. We found no measured coupling of a vacancy, or in a film.", "series": "Hyperfine couplings: oxygen vacancies in amorphous InGaZnO₄ of low density (5.53 g/cm³)", "cell": {"name": "cell 8, site 88", "atoms_with_no_defect": "In24 Ga24 Zn24 O96", "side_Å": 13.19, "film's_density_g/cm³": 5.53}, "charge": "+1", "metals_about_the_vacant_site_in_the_perfect_film": "InGa2", "atoms_within_4_Å_of_the_defect_or_described_below,_by_their_numbers_in_this_cell,_xyz_in_Å": "the vacant site: 0.00 0.00 0.00; Ga 33: -1.53 0.56 0.52; In 9: 1.31 1.13 0.62; O 88: 2.18 -0.63 -0.76; Ga 38: 0.87 -1.73 -1.56; O 129: -0.34 -0.72 -2.48; O 79: -1.88 -0.76 1.78; O 77: 1.22 0.20 2.45; O 140: -2.68 0.39 -0.82; O 155: 1.65 2.11 -1.19; O 104: -1.30 2.19 1.46; O 154: 0.83 -3.07 -0.35; Zn 62: -2.26 -0.60 -2.40; In 10: -0.48 -0.72 3.30; O 86: -1.23 3.10 -1.37; In 17: 2.80 0.78 -2.34; Ga 47: 0.46 3.33 -1.98; O 105: 2.24 2.94 1.28; In 19: -3.62 -1.52 2.80; Ga 40: -1.71 2.40 3.26", "electrons": "one more than O²⁻, OH⁻, H⁻ and H₂ need", "spin's_spread": {"r²SCAN": 0.051, "LAK": 0.051, "HSE06": 0.046}, "atom_with_the_most_spin_in_its_sphere": {"r²SCAN": "Ga 33", "LAK": "Ga 33", "HSE06": "Ga 33"}, "nuclei,_which_are_any_H_and_the_atoms_with_the_most_spin_or_contact_density": [{"nucleus": "⁶⁹Ga of atom 33", "neighbours": "O at 1.78, 1.86 and 1.89 Å; nearest metal In at 2.89 Å", "from_the_defect_Å": 1.71, "in_the_perfect_film": "O at 1.78, 1.82, 1.84 and 1.97 Å; nearest metal In at 3.03 Å", "moved_from_there_Å": 0.23, "spin_in_s,_p_and_d": {"r²SCAN": "0.061 0.085 0.014", "LAK": "0.063 0.085 0.013", "HSE06": "0.063 0.089 0.015"}, "isotropic_coupling_MHz": {"r²SCAN": 1159, "LAK": 1196, "HSE06": 1179}, "principal_values_MHz": {"r²SCAN": [1099, 1102, 1277], "LAK": [1131, 1133, 1323], "HSE06": [1116, 1119, 1301]}}, {"nucleus": "¹¹⁵In of atom 9", "neighbours": "O at 2.05, 2.09, 2.15 and 2.40 Å; nearest metal Ga at 2.89 Å", "from_the_defect_Å": 1.83, "in_the_perfect_film": "O at 2.06, 2.07, 2.10, 2.14 and 2.36 Å; nearest metal Ga at 3.03 Å", "moved_from_there_Å": 0.56, "spin_in_s,_p_and_d": {"r²SCAN": "0.039 0.047 0.019", "LAK": "0.039 0.052 0.018", "HSE06": "0.048 0.050 0.020"}, "isotropic_coupling_MHz": {"r²SCAN": 1176, "LAK": 1130, "HSE06": 1322}, "principal_values_MHz": {"r²SCAN": [1113, 1124, 1292], "LAK": [1063, 1070, 1255], "HSE06": [1254, 1261, 1452]}}, {"nucleus": "¹⁷O of atom 77", "neighbours_(and_how_many_O_each_metal_has)": "Zn at 1.98 Å (4 O), In at 2.05 Å (4 O), In at 2.11 Å (5 O)", "from_the_defect_Å": 2.74, "in_the_perfect_film": "Zn at 1.96 Å (4 O), In at 2.07 Å (5 O), In at 2.12 Å (5 O)", "moved_from_there_Å": 0.16, "spin_in_s,_p_and_d": {"r²SCAN": "0.005 0.089 0.000", "LAK": "0.005 0.088 0.000", "HSE06": "0.006 0.088 0.000"}, "isotropic_coupling_MHz": {"r²SCAN": -42.7, "LAK": -45.7, "HSE06": -43.7}, "principal_values_MHz": {"r²SCAN": [-25.4, -25.7, -77.0], "LAK": [-29.7, -30.0, -77.3], "HSE06": [-26.3, -26.6, -78.2]}}, {"nucleus": "¹⁷O of atom 104", "neighbours_(and_how_many_O_each_metal_has)": "Ga at 1.85 Å (4 O), Ga at 1.89 Å (3 O), Zn at 2.01 Å (4 O)", "from_the_defect_Å": 2.94, "in_the_perfect_film": "Ga at 1.90 Å (4 O), Ga at 1.97 Å (4 O), Zn at 2.09 Å (4 O), In at 2.36 Å (5 O)", "spin_in_s,_p_and_d": {"r²SCAN": "0.010 0.059 0.000", "LAK": "0.010 0.061 0.000", "HSE06": "0.010 0.059 0.000"}, "isotropic_coupling_MHz": {"r²SCAN": -86, "LAK": -90, "HSE06": -89}, "principal_values_MHz": {"r²SCAN": [-74, -75, -110], "LAK": [-78, -78, -112], "HSE06": [-76, -77, -113]}}, {"nucleus": "¹¹⁵In of atom 19", "neighbours": "O at 2.04, 2.15, 2.17, 2.21 and 2.26 Å; nearest metal In at 3.07 Å", "from_the_defect_Å": 4.82, "in_the_perfect_film": "O at 2.04, 2.11, 2.16, 2.21 and 2.21 Å; nearest metal In at 3.06 Å", "moved_from_there_Å": 0.14, "spin_in_s,_p_and_d": {"r²SCAN": "0.005 0.003 0.001", "LAK": "0.004 0.004 0.001", "HSE06": "0.004 0.003 0.001"}, "isotropic_coupling_MHz": {"r²SCAN": 139, "LAK": 119, "HSE06": 119}, "principal_values_MHz": {"r²SCAN": [135, 135, 147], "LAK": [115, 115, 128], "HSE06": [114, 115, 127]}}, {"nucleus": "⁶⁹Ga of atom 40", "neighbours": "O at 1.79, 1.85, 1.85 and 1.91 Å; nearest metal Ga at 3.13 Å", "from_the_defect_Å": 4.39, "in_the_perfect_film": "O at 1.79, 1.84, 1.90 and 1.90 Å; nearest metal Ga at 3.15 Å", "moved_from_there_Å": 0.06, "spin_in_s,_p_and_d": {"r²SCAN": "0.003 0.003 0.002", "LAK": "0.003 0.003 0.002", "HSE06": "0.003 0.003 0.002"}, "isotropic_coupling_MHz": {"r²SCAN": 57.2, "LAK": 52.7, "HSE06": 52.3}, "principal_values_MHz": {"r²SCAN": [54.2, 54.7, 62.6], "LAK": [49.6, 50.0, 58.5], "HSE06": [49.4, 49.8, 57.8]}}], "ESR_pattern's_standard_deviation_mT": {"whole": {"r²SCAN": 130.6, "LAK": 126.5, "HSE06": 144.6}, "without_the_nucleus_that_adds_most": {"r²SCAN": 49.1, "LAK": 49.8, "HSE06": 49.1}}, "run_times": ["r²SCAN single point with spin, and hyperfine couplings, in VASP (167 atoms): 1,960 s on 16 vCPUs (AMD EPYC).", "LAK single point with spin, and hyperfine couplings, in VASP (167 atoms): 1,495 s on 16 vCPUs (Intel Xeon).", "HSE06 single point with spin, and hyperfine couplings, in VASP (167 atoms): 3,004 s on 32 vCPUs (Intel Xeon)."]}